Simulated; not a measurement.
{"formula": "Ag2PbPdBr8", "space_group": "P2/m", "property": "electric field gradients and quadrupole couplings", "method": {"name": "r²SCAN+rVV10", "program": "dft", "known_error": "In our tests on 74 crystals, 83 quadrupole couplings of various elements lay typically 10% from the measured ones, and within 25% four times in five, though small ones can be far off."}, "notes": ["The gradients are for atoms at rest. Vzz is the tensor's principal value of largest size. A coupling is the size of eQVzz/h, for the isotope's tabulated quadrupole moment Q (Stone, IAEA, INDC(NDS)-0833, 2021). A site's number counts its element's sites in the structure's order.", "Spin–orbit coupling is left out, which can move the gradients at and beside Pb. In our tests it moved some heavy elements' by next to nothing, and Bi's in Bi₂Se₃ by over half.", "We haven't compared a gradient at Pb with measurement, so the known error doesn't cover it."], "caution": "Some of these results are doubtful; see the notes after them.", "structure": {"cell": {"a": 6.287, "b": 8.247, "c": 6.582, "beta": 90.31}, "sites": [["Ag", "2i", 0, 0.2661, 0], ["Pb", "1g", 0.5, 0, 0.5], ["Pd", "1h", 0.5, 0.5, 0.5], ["Br", "2m", 0.2253, 0, 0.1415], ["Br", "2n", 0.2546, 0.5, 0.1827], ["Br", "4o", 0.2649, 0.2903, 0.6617]], "relaxed_in": "r²SCAN+rVV10", "starting_structure": "a calculated one from the Alexandria database"}, "values": {"sites": {"Ag": {"Vzz_1e21_V_per_m2": 4.46, "asymmetry": 0.43}, "Pb": {"Vzz_1e21_V_per_m2": 18.1, "asymmetry": 0.77}, "Pd": {"Vzz_1e21_V_per_m2": null}, "Br1": {"Vzz_1e21_V_per_m2": -18.9, "asymmetry": 0.33, "Vzz_axis": "at 82° to its shortest bond (to Ag)", "isotope": "79Br", "quadrupole_coupling_size_MHz": 141, "highest_NQR_line_MHz": 71.6}, "Br2": {"Vzz_1e21_V_per_m2": 52.6, "asymmetry": 0.49, "Vzz_axis": "towards a neighbouring Pd", "isotope": "79Br", "quadrupole_coupling_size_MHz": 393, "highest_NQR_line_MHz": 204}, "Br3": {"Vzz_1e21_V_per_m2": 46.6, "asymmetry": 0.59, "Vzz_axis": "towards a neighbouring Pd", "isotope": "79Br", "quadrupole_coupling_size_MHz": 348, "highest_NQR_line_MHz": 184}}}, "ground_state": {"method": "r²SCAN+rVV10", "program": "dft", "energy_above_hull_meV_per_atom": 55, "magnetic_order": "none"}, "notes_on_the_results": {"notes": ["In 10²¹ V/m², Vzz comes out as −3.49 (asymmetry 0.47) at Pd. That isn't given as a value, since it's what is left of large parts that cancel, on which our codes have disagreed.", "By Löwdin's projections, Br1's p orbital along the axis of Vzz holds 1.94 electrons, and the two across it 1.76 each on average; Br2's p orbital along the axis of Vzz holds 1.52 electrons, and the two across it 1.92 each on average; Br3's p orbital along the axis of Vzz holds 1.54 electrons, and the two across it 1.88 each on average. These counts move charge from anions to cations, so they compare only between sites with like neighbours, and to about 0.03 electron. In our tests such counts followed large changes of a gradient, but not always those of about 10%.", "At Ag and Pb, a coarser mesh of k-points may change the gradient by up to a quarter, or by 0.04 × 10²¹ V/m² where it is small.", "The remaining notes are on the crystal's structure and ground state.", "The crystal's strongest bonds, judged by their lengths, formed layers before its relaxation, and now form a three-dimensional network.", "In our runs, under 1% of the halogen-rich crystals that began from a measured structure were metals without moments. So the real crystal may distort, split its valences or take moments, and have a gap, though HSE06 seldom opened one in such a metal's own structure."]}, "run_times": {"this_property": ["r²SCAN+rVV10 single point with electric field gradients, 2 runs (12 atoms): 10 s (240 k-points) and 25 s (560 k-points) on 16 vCPUs.", "r²SCAN+rVV10 single point (12 atoms, 240 k-points): 11 s on 16 vCPUs (AMD EPYC).", "Together these used 12 vCPU-minutes."]}}